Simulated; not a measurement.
{"formula": "VCrSi4", "space_group": "P2", "property": "plasma frequency and Fermi velocity", "method": {"name": "r²SCAN", "program": "The DFT code and BoltzTraP2 26.3.1", "known_error": "In our tests on 28 metals, its plasma frequencies missed the measured ones by 13% in the median and were mostly too high, most of all in the magnets Fe and FeSn, at 1.7 and 2.6 times the measured."}, "notes": ["BoltzTraP2 interpolated the bands from 812 irreducible k-points. The sums over the Fermi surface are at 300 K, without spin–orbit coupling. The plasma frequency is Drude's, unscreened. All electrons are taken to have one mean free path λ, which isn't calculated. Correlations that make electrons heavier are left out.", "These are the figures of the magnetic order that is given, and can change much with that order.", "The remaining notes are on the crystal's structure and ground state.", "r²SCAN puts the magnetic metals Cr, Fe and Co too low in energy beside many of their compounds, so one that has been made can seem unstable, most of all where that element is among its competing phases.", "r²SCAN can give a metal moments that are too large, or that the real one lacks, and can choose the wrong order."], "values": {"plasma_frequency_eV": 1.62, "rms_fermi_velocity_1e5_m_per_s": 2.12, "resistivity_times_mean_free_path_1e-16_ohm_m2": 51.8, "lowest_plasma_frequency_eV": 1.24, "highest_plasma_frequency_eV": 2.16, "resistivity_times_mean_free_path_along_best_axis_1e-16_ohm_m2": 47.5, "resistivity_times_mean_free_path_along_worst_axis_1e-16_ohm_m2": 56.4, "spin_polarisation_of_current_percent": -76}, "structure": {"cell": {"a": 4.452, "b": 12.629, "c": 4.461, "beta": 119.8}, "sites": [["V", "1a", 0, 0, 0], ["V", "1a", 0, 0.4972, 0], ["V", "1c", 0.5, 0.667, 0], ["Cr", "1b", 0, 0.3301, 0.5], ["Cr", "1b", 0, 0.8337, 0.5], ["Cr", "1c", 0.5, 0.1673, 0], ["Si", "2e", 0.1715, 0.1663, 0.3367], ["Si", "2e", 0.1718, 0.6662, 0.3365], ["Si", "2e", 0.3348, 0.498, 0.6628], ["Si", "2e", 0.336, 0.8332, 0.1729], ["Si", "2e", 0.336, 1, 0.6655], ["Si", "2e", 0.3372, 0.3316, 0.1712]], "relaxed_in": "r²SCAN", "starting_structure": "a calculated one from the Materials Project"}, "ground_state": {"method": "r²SCAN", "program": "dft", "energy_above_hull_meV_per_atom": 23, "magnetic_order": "ferromagnetic"}, "notes_on_the_results": {"notes": ["The plasma frequency is 2.16 eV along b, 1.27 at 18° from the normal to the ab plane and 1.24 at 18° from a, with a root mean square of 1.62.", "The resistivity times λ is 47.5 × 10⁻¹⁶ Ω m² along b, 52.2 at 9° from the normal to the bc plane and 56.4 at 9° from c, with a harmonic mean of 51.8.", "The mean plasma frequency is 0.56 eV for the majority spin and 1.52 eV for the minority spin, which add in squares. In these sums the two spins have 0.03 and 0.24 states per eV and atom, with root-mean-square velocities of 2.08 and 2.13 × 10⁵ m/s. With one relaxation time, the current's spin polarisation is 76%, in favour of the minority spin."]}, "run_times": {"this_property": ["r²SCAN single point with band energies, 6 runs (18 atoms, 462 k-points, spin-polarised): from 51 s (bands at 306 k-points) to 2.2 min (bands at 320 k-points) on 16 vCPUs (AMD EPYC), summing to 8.6 min.", "BoltzTraP2, band interpolation and Boltzmann transport, 3 runs (18 atoms, 11 bands): from 6 s (134 irreducible k-points) to 7 s (812 irreducible k-points) on 4 vCPUs (AMD EPYC), summing to 19 s.", "Together these used 2.3 vCPU-hours."]}}